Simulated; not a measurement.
{"formula": "Ag2GeBr4", "space_group": "Fdd2", "property": "effective masses", "method": {"name": "r²SCAN+rVV10 without spin–orbit coupling or phonons, as the bare bands' conductivity masses, averaged over each edge's carriers at 300 K", "program": "The DFT code and BoltzTraP2 26.3.1", "known_error": "In our tests against HSE06 with spin–orbit coupling, r²SCAN's mean masses were 8% off for the electrons of 12 semiconductors and 13% off for the holes of nine, which were mostly too light."}, "notes": ["A carrier's mass is the harmonic mean over directions.", "The distance to the next band is the least at one k-point, among the states within 0.1 eV of the edge.", "Coordinates of k are in the reciprocal axes of the conventional cell.", "The remaining notes are on the crystal's structure and ground state.", "r²SCAN+rVV10 puts Cu's and Ag's filled d levels too high, so such a compound's gap is typically 1 to 2 eV too narrow, and can close."], "caution": "Some of these results are doubtful; see the notes after them.", "structure": {"cell": {"a": 13.21, "b": 14.013, "c": 8.128}, "sites": [["Ag", "16b", 0.014, 0.2503, 0], ["Ge", "8a", 0, 0, 0.2757], ["Br", "16b", 0.1247, 0.4218, 0.989], ["Br", "16b", 0.1249, 0.4121, 0.5002]], "relaxed_in": "r²SCAN+rVV10", "starting_structure": "a calculated one from the Alexandria database"}, "values": {"electron_mass_mₑ": 0.43, "electron_masses_by_direction_mₑ": {"along c": 0.36, "along a": 0.46, "along b": 0.5}, "electron_density_of_states_mass_mₑ": 0.66, "effective_density_of_conduction_states_at_300_K_per_cm3": 1.3e+19, "conduction_bottom_at": "near k = (0.29, 0, 0)", "distance_to_the_next_conduction_band_eV": 0.26, "hole_mass_mₑ": 1.9, "hole_masses_by_direction_mₑ": {"along b": 1.7, "along c": 1.9, "along a": 2.3}, "hole_density_of_states_mass_mₑ": 2.8, "effective_density_of_valence_states_at_300_K_per_cm3": 1.2e+20, "valence_top_at": "Γ", "distance_to_the_next_valence_band_eV": 0.0}, "ground_state": {"method": "r²SCAN+rVV10", "program": "dft", "energy_above_hull_meV_per_atom": 27, "magnetic_order": "none"}, "notes_on_the_results": {"notes": ["HSE06 puts the valence top near k = (0, 0, 0.35), so the holes' masses may differ from these.", "The remaining notes are on the crystal's structure and ground state.", "The crystal's relaxation moved far from the starting structure."]}, "run_times": {"this_property": ["r²SCAN+rVV10 single point with band energies, 6 runs (14 atoms, 3×3×3 k-mesh): from 6 s (bands at 40 k-points) to 65 s (bands at 320 k-points) on 16 vCPUs, summing to 2.4 min.", "r²SCAN+rVV10 single point with band energies (14 atoms, 3×3×3 k-mesh, bands at 1 k-point): 7 s on 4 vCPUs (AMD EPYC).", "BoltzTraP2, band interpolation and Boltzmann transport (14 atoms, 6 bands, 548 irreducible k-points): 23 s on 4 vCPUs (AMD EPYC).", "Together these used 40 vCPU-minutes."]}}